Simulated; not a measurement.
{"formula": "KPb2AcCl8", "space_group": "Pmmm", "property": "refractive index and optical absorption", "method": {"name": "r²SCAN+rVV10 by independent particles, moved to HSE06's gap, without excitons, local fields, phonons or spin–orbit coupling", "program": "dft", "known_error": "In our tests on 54 crystals with direct gaps over 1.2 eV, it missed the refractive index measured below the gap by 3% on average, while Abbe numbers were about a quarter too high, and absorption near the edge was often only half the measured."}, "notes": ["If p, d or f levels of Pb form a band edge, spin–orbit coupling mixes them, which can brighten a weak or forbidden transition, though not one that parity forbids, and can shrink the spread between polarisations.", "The onsets share the error of HSE06's gap. In our tests on ten halides of Tl or Pb, HSE06 without spin–orbit coupling missed the measured gap by 0.3 eV on average, either way.", "If this is a halide perovskite, its gap with the coupling is far too narrow: in our tests by 0.5 eV with germanium, and in static cubic cells by 1.1 to 2.1 with tin and 1.5 with lead.", "Coordinates of k are in the reciprocal axes of the conventional cell.", "The remaining notes are on the crystal's structure and ground state.", "Without spin–orbit coupling, the gap in r²SCAN+rVV10 of a halide of Tl or Pb is typically about 10% too narrow.", "With spin–orbit coupling a gap in r²SCAN+rVV10 is usually too narrow, so it needn't be nearer the real one than the gap without."], "caution": "Some of these results are doubtful; see the notes after them.", "values": {"refractive_index_at_long_wavelengths": 1.91, "electronic_permittivity": 3.64, "refractive_index_at_589_nm": 1.95, "refractive_index_at_589_nm_by_polarisation": {"along a": 1.95, "along b": 1.96, "along c": 1.96}, "birefringence_at_long_wavelengths": 0.007, "birefringence_at_589_nm": 0.007, "abbe_number": 27, "onset_of_direct_absorption_at_1_per_μm_eV": 4.94, "onset_above_band_gap_eV": 0.58, "onset_of_direct_absorption_at_10_per_μm_eV": 5.55, "direct_absorption_at_589_nm_per_μm": 0, "efficiency_of_an_ideal_solar_cell_0.5_μm_thick_by_direct_absorption_percent": 0.0}, "structure": {"cell": {"a": 4.986, "b": 7.069, "c": 9.932}, "sites": [["K", "1a", 0, 0, 0], ["Pb", "2t", 0.5, 0.5, 0.2297], ["Ac", "1c", 0, 0, 0.5], ["Cl", "2o", 0.5, 0.262, 0], ["Cl", "2p", 0.5, 0.2411, 0.5], ["Cl", "4u", 0, 0.2548, 0.2609]], "relaxed_in": "r²SCAN+rVV10", "starting_structure": "a calculated one from the Alexandria database"}, "ground_state": {"method": "r²SCAN+rVV10", "program": "dft", "energy_above_hull_meV_per_atom": 47, "magnetic_order": "none"}, "notes_on_the_results": {"notes": ["Every transition is moved up by 0.61 eV, which makes the least direct gap 4.36 eV, as in HSE06. That is also its band gap.", "The transition across r²SCAN+rVV10's least direct gap, at the zone-boundary point k = (0, 0.5, 0), is forbidden or nearly so: its Kane energy 2|p|²/m is under 0.01 eV. The first transition at that point whose mean Kane energy is 1 eV or more lies 0.50 eV higher.", "Direct absorption that is under 1 per μm, but can still matter in a thick piece, begins at the least direct gap of 4.36 eV.", "Some polarisation reaches 1 per μm at 4.88 eV, and at 5.09 eV all of them do, a spread of 0.20 eV. By axis, it is first reached at 4.88 eV along a, 5.09 eV along b and 4.95 eV along c.", "Up to 11 eV, the mean ε₂, smoothed by 0.1 eV, has peaks of 6.4 at 6.3 eV and 3.3 at 9.6 eV.", "Spin–orbit coupling, which is left out, narrows the least direct gap by 0.46 eV, and may move the onsets by as much.", "The remaining notes are on the crystal's structure and ground state.", "The crystal's relaxation began in space group P2/m with 12 atoms in the primitive cell, and ended within 0.03 Å of the higher symmetry of space group Pmmm."]}, "run_times": {"this_property": ["HSE06 single point with band energies (12 atoms, 16 k-points, bands at 5 k-points): 26 s on 16 vCPUs (Intel Xeon).", "r²SCAN+rVV10 single point with independent-particle optics, 2 runs (12 atoms, 48 k-points): 67 s (1 k-point for the optics, 43 empty bands) and 13 min (74 empty bands, k·p interpolation between the k-points) on 4 vCPUs (Intel Xeon).", "Together these used 63 vCPU-minutes."]}}